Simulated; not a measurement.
{"formula": "RbCrH2F6", "space_group": "C2/c", "property": "effective masses", "method": {"name": "r²SCAN+U+rVV10 without spin–orbit coupling or phonons, as the bare bands' conductivity masses, averaged over each edge's carriers at 300 K", "program": "The DFT code and BoltzTraP2 26.3.1"}, "notes": ["The layers lie in the bc plane.", "A carrier's mass is the harmonic mean over directions.", "The distance to the next band is the least at one k-point, among the states within 0.1 eV of the edge.", "A density-of-states mass is that of one band with both spins which would hold as many carriers.", "The moments are held in their order, which a real crystal may have lost at 300 K. Another order, even of nearly the same energy, can halve or double a heavy mass.", "Values are capped at 50 mₑ. A heavier mass is only rough, and the interpolation's noise can make it far too light.", "These masses can depend strongly on the U, and with the same U two codes differed by a quarter in one of our tests. Real carriers in such a crystal may hop as small polarons, which are left out.", "Coordinates of k are in the reciprocal axes of the conventional cell.", "The remaining notes are on the crystal's structure and ground state.", "In our tests on five chlorides and bromides, the gap in r²SCAN with a U was up to 1.5 eV too narrow. We have tested no fluoride, whose gap may be several eV too narrow.", "r²SCAN+U+rVV10 can choose the wrong magnetic order, or give one to a crystal that really has none."], "caution": "Some of these results are doubtful; see the notes after them.", "values": {"electron_mass_mₑ": 27, "electron_masses_by_direction_mₑ": {"normal to the ab plane": 12, "along b": "over 50", "along a": "over 50"}, "electron_mass_within_layers_mₑ": 20, "electron_density_of_states_mass_mₑ": 14, "effective_density_of_conduction_states_at_300_K_per_cm3": 1.3e+21, "conduction_bottom_at": "zone-boundary point k = (0, 1, 0)", "distance_to_the_next_conduction_band_of_its_spin_eV": 0.0, "distance_to_the_conduction_bottom_of_the_other_spin_eV": 1.05, "hole_mass_mₑ": 17, "hole_masses_by_direction_mₑ": {"along c": 6.2, "along b": "over 50", "normal to the bc plane": "over 50"}, "hole_mass_within_layers_mₑ": 12, "hole_density_of_states_mass_mₑ": 9.5, "effective_density_of_valence_states_at_300_K_per_cm3": 7.4e+20, "valence_top_at": "Γ", "distance_to_the_next_valence_band_of_its_spin_eV": 0.01, "distance_to_the_valence_top_of_the_other_spin_eV": 2.16}, "structure": {"cell": {"a": 9.742, "b": 10.057, "c": 5.439, "beta": 101.01}, "sites": [["Rb", "4e", 0, 0.1531, 0.25], ["Cr", "4e", 0, 0.5681, 0.25], ["H", "8f", 0.1482, 0.1738, 0.8091], ["F", "8f", 0.0991, 0.4306, 0.4709], ["F", "8f", 0.1206, 0.3018, 0.9161], ["F", "8f", 0.1477, 0.0875, 0.7296]], "relaxed_in": "r²SCAN+U+rVV10 (U = 1 eV on Cr)", "starting_structure": "a calculated one from the Alexandria database"}, "ground_state": {"method": "r²SCAN+U+rVV10", "program": "dft", "energy_above_hull_meV_per_atom": 45, "magnetic_order": "ferromagnetic", "kind_of_order_is_decided_in_this_method": false}, "notes_on_the_results": {"notes": ["Electrons, whose edge lies at the zone-boundary point k = (0, 1, 0): 11.5 mₑ normal to the ab plane, 67 along b and 92 along a, with a harmonic mean of 26.7. Within the layers the mass runs from 11.9 mₑ along c to 67 along b, with a harmonic mean of 20.2, or 19.2 with the heavier counted as 50. Their density-of-states mass, that of one band with both spins which would hold as many carriers as all their valleys do, is 14.0 mₑ. At the edge's own wavevector, the next band of its spin lies 0.41 eV higher. Among the states within 0.1 eV of the edge, that vertical distance falls to zero. The other spin's edge lies about 1.05 eV higher.", "Holes, whose edge lies at Γ: 6.15 mₑ along c, 120 along b and 130 normal to the bc plane, with a harmonic mean of 16.8. Within the layers the mass runs from 6.15 mₑ along c to 120 along b, with a harmonic mean of 11.7, or 10.9 with the heavier counted as 50. Their density-of-states mass, that of one band with both spins which would hold as many carriers as all their valleys do, is 9.53 mₑ. At the edge's own wavevector, the next band of its spin lies 0.19 eV lower. Among the states within 0.1 eV of the edge, that vertical distance falls to about 0.01 eV. The other spin's edge lies about 2.16 eV lower.", "HSE06 puts the conduction bottom near k = (0.53, 0, 0.14), so the electrons' masses may differ from these.", "The remaining notes are on the crystal's structure and ground state.", "The magnetic order is undecided, since the lowest states are too close to rank with confidence."], "on_the_method": {"known_error": "We have no test on magnets or on bands as narrow as its electrons' and holes', whose masses depend strongly on the functional and the U, and whose real carriers often hop as small polarons."}}, "run_times": {"this_property": ["r²SCAN+U+rVV10 single point with band energies, 6 runs (20 atoms, 192 k-points, spin-polarised): from 9 s (bands at 1 k-point) to 82 s (bands at 320 k-points) on 16 vCPUs, summing to 3.9 min.", "BoltzTraP2, band interpolation and Boltzmann transport (20 atoms, 7 bands, 585 irreducible k-points): 7 s on 4 vCPUs (Intel Xeon).", "Together these used 63 vCPU-minutes."]}}